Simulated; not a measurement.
{"formula": "YN", "space_group": "Fm-3m", "property": "barrier to an ion's migration", "of": {"ion": "Y", "charge": 3, "mechanism": "vacancy", "path": "the easiest"}, "method": {"name": "r²SCAN in a supercell, on paths from nudged elastic bands in the learned potential PET-MAD", "program": "The DFT code, with UPET 0.3.1 and ASE 3.30 for the paths"}, "notes": ["The barrier is the least energy, above the lowest form of one isolated vacancy, at which the hops that were found join into an endless path. The energy to make the vacancy, its binding to other defects, and zero-point motion are left out.", "The supercell has 54 atoms and repeats every 10.4 Å, with the crystal's lattice held. The vacancy is made by removing Y³⁺, against a uniform background charge, so no polaron goes with it. A real vacancy may take a lower charge than that.", "The potential's own values and the size corrections come from structures that the learned potential PET-MAD relaxed and DFT didn't. The potential was trained on r²SCAN, and has no notion of charge.", "Each energy has its own size correction, for the strain between the defect and its periodic copies, which the potential finds in a cell of 324 atoms. By a sum over point charges, the charge's interaction with its copies makes the barrier too high by about 2.0 eV divided by the static permittivity, which wasn't calculated.", "Fixed settings of the search for hops, unless a run says otherwise: BFGS relaxes the defect's forms to 0.015 eV/Å or for 150 steps, whichever comes first. A band starts with 5 to 9 images between its ends, and has springs of 1 eV/Å² and the improved tangent. FIRE moves it to 0.3 eV/Å or for 25 steps, and then, with its top image climbing and looser limits for the others, to 0.04 eV/Å or for 80 steps. A band that passes a resting place is split there. A top image that hasn't settled is then moved on its own, by BFGS. A hop is given up if its ends relax to other places, if over 0.12 eV/Å is left on its top image, or if an atom jumps over 2.2 Å between images. In a larger cell BFGS relaxes each form and saddle to 0.01 eV/Å or for 110 steps, with a saddle kept from moving along its band. Any band still running 120 minutes into the search is stopped, and so is any relaxation at 180 minutes.", "Fixed settings of DFT's correction of a hop: it takes up to 10 quasi-Newton steps, which start from the potential's force constants and move no atom over 0.2 Å. They end once the next is predicted to change the energy by under 0.02 eV, or 0.06 after the last that is allowed, and that change is added. A saddle whose first forces reach 0.15 eV/Å (rms) is also tested by a step off it, if any step is left."], "caution": "Some of these results are doubtful; see the notes after them.", "structure": {"cell": {"a": 4.896}, "sites": [["Y", "4a", 0, 0, 0], ["N", "4b", 0.5, 0.5, 0.5]], "relaxed_in": "r²SCAN", "starting_structure": "a measured one from the Crystallography Open Database"}, "values": {"barrier_eV": 3.02, "path_crosses_the_crystal": "in all three directions", "hops_calculated_in_DFT": [{"between": "two Y sites", "length_Å": 3.46, "direction": "along ⟨110⟩", "saddle_above_the_lowest_form_eV": 3.02}], "neighbours_of_the_moving_ion": {"at_the_limiting_saddle": "2 N at 2.13 Å, 2 more N at 2.56 Å and 4 Y at 2.92 to 3.40 Å", "nearest_other_atom_there": "N at 3.46 Å", "nearest_N_there_had_they_not_moved": "1.78 Å", "nearest_N_when_it_is_on_its_lattice_site": "6 at 2.45 Å"}, "size_correction_in_the_barrier_eV": 0.0, "by_the_learned_potential_alone": {"barrier_eV": 3.08, "energies_along_the_limiting_hop_without_size_correction_eV": [0.0, 0.51, 1.7, 2.74, 3.08, 2.83, 1.81, 0.56, 0.0], "limiting_hop_bows_by_Å": 0.4}}, "ground_state": {"method": "r²SCAN", "program": "dft", "energy_above_hull_meV_per_atom": 0, "magnetic_order": "none"}, "notes_on_the_results": {"notes": ["For the vacancy, DFT's energy is that of a structure which the potential relaxed and DFT didn't, since DFT's forces on it were already small.", "On the potential's vacancy and saddle, r²SCAN found forces of 0.08 eV/Å (rms). Relaxing the saddle in r²SCAN moved atoms by up to 0.02 Å. That took 1 step for the saddle.", "The potential's own barrier is rough, as any over 3 eV is, since a potential learns few cells that are so squeezed.", "In the supercell the potential has 3.08 eV for the saddle that limits its own easiest path, and on the same structures, with no atom moved, a second potential, PET-OMat, has 3.00 eV.", "The search follows a limited number of forms and hops, and can miss a lower path. Of 2 candidate hops, 1 was followed to a saddle.", "The remaining notes are on the crystal's structure and ground state.", "At its size, the gap in r²SCAN is typically 20 to 40% too narrow, by our tests, and can be under half the real one."]}, "run_times": {"this_property": ["The learned potential PET-MAD, relaxations and nudged elastic bands for a vacancy's hops (53 atoms, at least 1 path, minima and saddles relaxed again with 323 atoms): 55 s on 16 vCPUs (Intel Xeon).", "The learned potential PET-MAD, finite-difference Hessian to precondition DFT's steps, 2 runs (53 atoms): 33 to 39 s each on 4 vCPUs (AMD EPYC).", "r²SCAN single point, 3 runs (53 atoms, 2×2×2 k-mesh, charged cell): 16 to 24 s each on 4 vCPUs (AMD EPYC), summing to 60 s.", "Together these used 23 vCPU-minutes."]}}